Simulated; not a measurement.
{"formula": "MnFeS2", "space_group": "P-4m2", "property": "band gap and magnetic moments under pressure", "method": {"name": "r²SCAN+rVV10, from cells of slightly less and more volume with the shape and atoms relaxed, at 0 K", "program": "dft", "known_error": "In our tests of r²SCAN on nine mostly stiff crystals without moments, the gap's dE/d ln V was on average 1.0 eV from the measured one and its dE/dP 7 meV per GPa, though a soft crystal's error per GPa can be many times that, and those tests say nothing of a magnet's slopes."}, "notes": ["Its molecules, chains or layers are only weakly bound to one another, so the modulus, and any slope per GPa, is rough.", "The remaining notes are on the crystal's structure and ground state.", "r²SCAN's large moments can open a gap in a chalcogenide or pnictide of Fe, Co or Ni that is really a metal, as FeSe is, though a real gap may also be over twice as wide.", "r²SCAN+rVV10 can choose the wrong magnetic order, or give one to a crystal that really has none."], "caution": "The crystal's structure or ground state is in some doubt; see the notes after the results.", "structure": {"cell": {"a": 3.99, "c": 4.768}, "sites": [["Mn", "1a", 0, 0, 0], ["Fe", "1b", 0.5, 0.5, 0], ["S", "2g", 0, 0.5, 0.2588]], "relaxed_in": "r²SCAN+rVV10", "starting_structure": "a calculated one from the Alexandria database"}, "values": {"gap_slope_with_pressure_meV_per_GPa": -72.4, "gap_slope_with_log_volume_eV": 1.7, "least_direct_gap_slope_with_log_volume_eV": 1.27, "log_moment_slope_with_log_volume": 0.1, "hydrostatic_bulk_modulus_GPa": 23.5}, "ground_state": {"method": "r²SCAN+rVV10", "program": "dft", "energy_above_hull_meV_per_atom": 111, "band_gap_eV": 0.24, "magnetic_order": "ferrimagnetic"}, "notes_on_the_results": {"notes": ["With 1% less and more volume (steps of 0.01 in ln V), and the shape and atoms relaxed, in the same magnetic order, the pressure changes by +0.24 and −0.23 GPa, which is a bulk modulus of 23.5 GPa. Each 1% of volume changes a by 0.04% and c by 0.92%.", "The r²SCAN+rVV10 gap changes by −17 meV when squeezed and by +17 meV when stretched, so dE/d ln V is 1.70 eV and dE/dP is −72.4 meV per GPa.", "The least direct gap changes by −13 meV when squeezed and by +13 meV when stretched, so its dE/d ln V is 1.27 eV and its dE/dP is −54.0 meV per GPa.", "The integral of the spin density's size, which is 1.89 μB per atom, changes by −0.10% when squeezed and by +0.10% when stretched, so d ln m/d ln V is 0.10. The net moment doesn't change.", "The remaining notes are on the crystal's structure and ground state.", "The crystal's relaxation moved far from the starting structure.", "Another structure of this formula, one from Alexandria in space group P4/mmm, lies 26 meV per atom below the crystal."]}, "run_times": {"this_property": ["r²SCAN+rVV10 relaxation in a fixed cell, 5 runs (4 atoms, 490 k-points, spin-polarised): from 5 s to 9 s (both of those: 1 step) on 16 vCPUs (AMD EPYC), summing to 37 s.", "r²SCAN+rVV10 single point with band energies, 3 runs (4 atoms, 490 k-points, spin-polarised): from 18 s to 19 s (both of those: bands at 159 k-points) on 4 vCPUs (AMD EPYC), summing to 56 s.", "Together these used 14 vCPU-minutes."]}}